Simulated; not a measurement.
{"formula": "Ni(HSeO3)2·4H2O", "space_group": "C2/c", "property": "refractive index and optical absorption", "method": {"name": "r²SCAN+U+rVV10 by independent particles, moved to HSE06's gap, without excitons, local fields, phonons or spin–orbit coupling", "program": "dft", "known_error": "We have no test on magnets, and in our tests on 54 other crystals with direct gaps over 1.2 eV, it missed the refractive index measured below the gap by 3% on average."}, "notes": ["In a magnet one shift for all transitions is crude, and those within an ion's own shell, which colour many such crystals, are missing. Local fields would lower the index and the absorption most for light polarised perpendicular to its chains.", "The onsets share the error of HSE06's gap. In our tests on 44 magnetic insulators of 3d metals, HSE06 missed the measured gap, mostly an edge of absorption, by 0.7 eV on average, and was usually too wide.", "Coordinates of k are in the reciprocal axes of the conventional cell.", "The remaining notes are on the crystal's structure and ground state.", "In our tests on oxides of divalent Mn or Ni, the gap in r²SCAN with a U was mostly too narrow, by up to 1.8 eV.", "r²SCAN+U+rVV10 can choose the wrong magnetic order, or give one to a crystal that really has none."], "values": {"refractive_index_at_long_wavelengths": 1.64, "electronic_permittivity": 2.68, "refractive_index_at_589_nm": 1.66, "refractive_index_at_589_nm_by_polarisation": {"along b": 1.61, "at 23° from a": 1.66, "at 14° from c": 1.7}, "birefringence_at_long_wavelengths": 0.082, "birefringence_at_589_nm": 0.089, "abbe_number": 46, "onset_of_direct_absorption_at_1_per_μm_eV": 5.86, "onset_above_band_gap_eV": 0.06, "onset_of_direct_absorption_at_10_per_μm_eV": 6.34, "direct_absorption_at_589_nm_per_μm": 0, "efficiency_of_an_ideal_solar_cell_0.5_μm_thick_by_direct_absorption_percent": 0.0}, "structure": {"cell": {"a": 14.438, "b": 7.378, "c": 10.878, "beta": 126.67}, "sites": [["Ni", "4e", 0, 0.0315, 0.25], ["H", "8f", 0.0598, 0.3802, 0.3343], ["H", "8f", 0.0619, 0.3178, 0.8333], ["H", "8f", 0.175, 0.4315, 0.0659], ["H", "8f", 0.1812, 0.2293, 0.23], ["H", "8f", 0.2315, 0.4871, 0.9845], ["Se", "8f", 0.1346, 0.1327, 0.6087], ["O", "4e", 0, 0.3033, 0.25], ["O", "4e", 0, 0.7587, 0.25], ["O", "8f", 0.1102, 0.0421, 0.1855], ["O", "8f", 0.1408, 0.0302, 0.4762], ["O", "8f", 0.1565, 0.4689, 0.9671], ["O", "8f", 0.2138, 0.3548, 0.2433]], "relaxed_in": "r²SCAN+U+rVV10 (U = 2.4 eV on Ni)", "starting_structure": "a calculated one from the Materials Project"}, "ground_state": {"method": "r²SCAN+U+rVV10", "program": "dft", "energy_above_hull_meV_per_atom": 2, "magnetic_order": "antiferromagnetic"}, "notes_on_the_results": {"notes": ["Every transition is moved up by 1.15 eV, which makes the least direct gap 5.85 eV, as in HSE06. The band gap in HSE06 is 5.80 eV, and without phonons nothing is absorbed between the two.", "The transition across r²SCAN+U+rVV10's least direct gap, at a point near k = (0, 0.48, 0), is weak: its Kane energy 2|p|²/m is 0.03 eV, as a mean over polarisations. The first transition at that point whose mean Kane energy is 1 eV or more lies 1.30 eV higher.", "The polarisations' onsets lie close together: their spread, from where one reaches 1 per μm to where all do, is 0.04 eV.", "Up to 13 eV, the mean ε₂, smoothed, has peaks of 2.3 at 7.4 eV, 2.6 at 8.1 eV, 1.8 at 11.5 eV and 2.5 at 12.5 eV."]}, "run_times": {"this_property": ["HSE06 single point with band energies (46 atoms, 16 k-points, bands at 5 k-points, spin-polarised): 3.4 min on 16 vCPUs (AMD EPYC).", "r²SCAN+U+rVV10 single point with independent-particle optics, 2 runs (46 atoms, 96 k-points, spin-polarised): 3.0 min (1 k-point for the optics, 86 empty bands) and 41 min (122 empty bands) on 16 vCPUs (AMD EPYC).", "Together these used 13 vCPU-hours."]}}